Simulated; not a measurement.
{"formula": "Ag3Te2", "space_group": "Ibam", "property": "Bader charges", "method": {"name": "r²SCAN, with Bader's analysis of the density", "program": "our DFT code", "known_error": "In our tests on over 100 crystals, our DFT code's and VASP's mean charges of an element differed by 0.01 e in the median, and by about 0.3 e at most, in perchlorates, where our DFT code's match a calculation with all the electrons."}, "notes": ["Sites are numbered by element in the order of the structure's list, and are given only where an element's atoms differ by 0.05 e or more.", "A Bader charge is not an oxidation state: in a salt it's usually smaller, and in an alloy it also counts how the atoms share the space.", "Our own script averages the atoms' charges, and gives any maximum of the density on a bond between two like atoms of a non-metal or metalloid to those atoms.", "Electrons between the atoms, as in an electride, count as an atom's unless the density has a maximum there.", "The values leave out spin–orbit coupling."], "structure": {"cell": {"a": 6.985, "b": 11.641, "c": 5.927}, "sites": [["Ag", "4a", 0, 0, 0.25], ["Ag", "8j", 0.1836, 0.382, 0], ["Te", "8j", 0.2293, 0.6401, 0]], "relaxed_in": "r²SCAN", "starting_structure": "a calculated one from the Alexandria database"}, "values": {"mean_charges_e": {"Ag": 0.19, "Te": -0.28}, "charges_of_unlike_sites_e": {"Ag1": 0.14, "Ag2": 0.21}, "mean_basin_volumes_Å3": {"Ag": 19.6, "Te": 30.8}}, "ground_state": {"method": "r²SCAN", "program": "our DFT code", "energy_above_hull_meV_per_atom": 31, "magnetic_order": "none"}, "run_times": {"this_property": ["Our DFT code, r²SCAN single point with Bader charges (10 atoms, 432 k-points): 23 s on 4 vCPUs (AMD EPYC)."]}}